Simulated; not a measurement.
{"step": "SiH2OC(CH3)(CHC(CH3)(O))* → acac* + SiH2*", "abbreviations": {"acac": "acetylacetonate, C5H7O2"}, "face": "Ru(10-11)", "about": "Part of a network of reactions for the thermal atomic layer deposition of Ru on itself. The slab was cut from the crystal at rev-vdW-DF2's lattice (a = 2.711, c = 4.276 Å), and is 6.5 Å thick, with its lowest 50% of atoms held. In rev-vdW-DF2 its surface energy is 10% above that of the lowest face that was tried, (0001). In rev-vdW-DF2's tests of this slab with Cl, CO and an adatom, a finer k-mesh than the energies' moved an energy of adsorption by up to 0.02 eV (1.0%), a wider cell (where the site was the same) by 0.008 eV (0.4%), and more held layers by 0.09 eV (4.8%), where the percentages are of those energies' mean size.", "method": "Plane-wave PAW DFT in our DFT code. rev-vdW-DF2 made the structures and vibrations, from starts that learned potentials proposed, and r²SCAN+rVV10, optB88-vdW and RPBE are single points on those structures. optB88-vdW is close kin to rev-vdW-DF2, so their agreement shows little, and RPBE has no dispersion, so it binds large fragments too weakly. A star marks what is adsorbed. Each fragment is alone in its cell on a clean face, where a film that grows is crowded and rough. Energies are electronic, with no zero-point energy unless they say so. The slab is Ru56, with its lowest 28 atoms held, in a cell of 0.93 nm² by 25 Å, with a dipole correction. Its k-mesh is 2×2 shifted for structures and 3×3 for energies, which are extrapolated from a Gaussian smearing of 0.2 eV. Each energy had a search for lower electronic states. rev-vdW-DF2's also tested for a magnet, and the other methods have spin only where it found one. Wavenumbers are with the slab held still, so by the reduced mass the stretch of a bond to one of its atoms is too low, by up to about half where that atom is much the lighter. Reactants and products are each at their lowest found, and apart, from runs that aren't among those timed here. Atoms count as bonded within 1.22 times the sum of their covalent radii plus 0.1 Å, and hollows of different stacking aren't told apart.", "search": "The learned potential PET-MAD began 36 scans and 80 guesses with the bonds half made, and refined the lowest, which it also tried at 24 other places. Another learned potential climbed from 32 copies of the lowest tops. DFT tried 4 of the lowest paths, and a lower one may exist. Moves between sites and conformers are taken to be faster than the step. One calculator jumped between all these structures, which is the likely cause of any warning on its trajectory's energy.", "known_errors": ["Against 15 barriers of small molecules on Ru, Rh, Ir and NiAl, derived from measurements (three are those of functionals that match molecular beams, one of them RPBE), the mean absolute error was 0.41 eV (46% of the mean size) in rev-vdW-DF2, 0.50 (55%) in r²SCAN+rVV10, 0.35 (39%) in optB88-vdW and 0.16 (18%) in RPBE. On average rev-vdW-DF2 put the 7 from the gas 0.56 eV (77%) too low, the 5 splittings on the surface 0.29 eV (31%) too low and the 3 recombinations 0.28 eV (22%) too high. In rev-vdW-DF2, 29 differences between them of over 0.2 eV (0.87 on average) were 58% off, and 86% had the right sign. So rev-vdW-DF2 missed our pass mark (0.2 eV and 25%, with differences under 50% off and 85% right in sign). RPBE met it. Trends between faces are barely tested. No measured case had a halogen, a precursor or a large ligand, or was on Mo or a silicide.", "A random 162 steps were searched again on PET-MAD alone, about three times as hard and from another seed. In rev-vdW-DF2 its top was over 0.1 eV lower (about 14% of a typical barrier) in 24, and that much higher in 11. Only 10 of the lower ones were converged saddles that lead to the products, and those were at most 0.5 eV lower.", "As a test of the program alone, VASP made r²SCAN+rVV10 single points on the same structures for 1099 steps of smaller fragments without spin. Its barriers differed from our DFT code's by a mean 0.004 eV (0.6% of their mean size), and by at most 0.03."], "outcome": "The top is a saddle that was converged on DFT's forces, with a negative curvature along its mode. DFT relaxations from its two sides gave the structures before and after it. Those could stop at 0.05 eV/Å, so either may be a shelf and no true minimum.", "top_above_the_reactants_eV": {"rev-vdW-DF2": 0.09, "r²SCAN+rVV10": 0.09, "optB88-vdW": 0.11, "RPBE": 0.08, "range": "0.03 eV, of values near zero (0.02 eV without RPBE)"}, "reaction_energy_eV": {"rev-vdW-DF2": -0.7, "r²SCAN+rVV10": -0.81, "optB88-vdW": -0.59, "RPBE": -0.62, "range": "0.22 eV, 32% of their mean size (0.22 eV without RPBE)", "signs": "agree"}, "rates": {"about": "By transition-state theory, at kT/h over the highest in free energy of the top and the two sides, with no tunnelling, diffusion or count of equivalent paths. Where two fragments meet, a constant is per site, and is to be multiplied by both coverages. The adsorbate's atoms vibrate harmonically on a rigid slab, with imaginary modes and those under 50 cm⁻¹ raised to that, which understates the entropy of what is loosely bound.", "°C": [200, 300, 400], "forward": {"rev-vdW-DF2_zero_point_change_to_the_top_eV": -0.03, "rev-vdW-DF2_prefactor_over_the_top_at_300_°C_per_s": "1.0e+13", "log10_rate_constant_per_s": {"rev-vdW-DF2": [12.4, 12.6, 12.7], "r²SCAN+rVV10": [12.4, 12.5, 12.6], "optB88-vdW": [12.1, 12.3, 12.5], "RPBE": [12.5, 12.6, 12.7], "range": [0.4, 0.3, 0.2], "range_without_RPBE": [0.3, 0.3, 0.2]}}, "backward": {"rev-vdW-DF2_zero_point_change_to_the_top_eV": 0.01, "rev-vdW-DF2_prefactor_over_the_top_at_300_°C_per_s": "1.9e+13", "log10_rate_constant_per_s": {"rev-vdW-DF2": [4.8, 6.3, 7.4], "r²SCAN+rVV10": [3.5, 5.3, 6.5], "optB88-vdW": [5.6, 7.0, 8.0], "RPBE": [5.7, 7.1, 8.1], "range": [2.2, 1.8, 1.6], "range_without_RPBE": [2.1, 1.7, 1.5]}}}, "in_rev-vdW-DF2": {"apart": {"SiH2OC(CH3)(CHC(CH3)(O))*": "C to 1 Ru (×3); O to 2 Ru; O to 1 Ru; Si to 3 Ru; H to 1 Ru", "acac*": "C to 1 Ru (×3); H to 1 Ru; C to 2 Ru; O to 2 Ru (×2)", "SiH2*": "Si to 3 Ru; H to 1 Ru"}, "along_the_path": {"before": {"eV_against_the_top_on_the_structures_mesh": -0.08, "parting_O14–Si15_Å": 1.87, "bonded": "C to 1 Ru (×3); O to 2 Ru; O to 1 Ru; Si to 3 Ru; H to 1 Ru"}, "top": {"eV_against_the_top_on_the_structures_mesh": 0.0, "parting_O14–Si15_Å": 2.28, "bonded": "C to 1 Ru (×2); O to 2 Ru; C to 2 Ru; O to 1 Ru; Si to 3 Ru; H to 1 Ru"}, "after": {"eV_against_the_top_on_the_structures_mesh": -0.05, "parting_O14–Si15_Å": 2.76, "bonded": "C to 1 Ru (×2); O to 2 Ru; C to 2 Ru; O to 1 Ru; Si to 3 Ru; H to 1 Ru"}}, "at_the_top": {"bonds_to_the_slab_Å": {"C5–Ru(s)": [2.15], "O6–Ru(s)": [2.17, 2.2], "C7–Ru(s)": [2.34, 2.53], "C9–Ru(s)": [2.27], "O14–Ru(s)": [2.08], "Si15–Ru(s)": [2.33, 2.37, 2.49], "H17–Ru(s)": [1.72]}, "own_bonds_Å": {"C1–C5": 1.52, "C5–O6": 1.39, "C5–C7": 1.47, "C7–C9": 1.46, "C9–C10": 1.51, "C9–O14": 1.36, "O14–Si15": 2.28, "Si15–H16": 1.49, "Si15–H17": 1.78}, "bader_charge_e": -0.64, "bader_charges_e": {"C1": 0.01, "C5": 0.42, "O6": -0.98, "C7": -0.14, "C9": 0.48, "C10": 0.03, "O14": -1.07, "Si15": 1.47}, "work_function_eV": {"clean": 5.2, "with_it": 4.33}, "d_band_centre_of_the_bonded_atoms_when_clean_eV": -1.38, "largest_move_of_a_slab_atom_Å": 0.15, "wavenumbers_cm-1": "31i 100 111 114 161 167 197 209 219 236 264 303 324 338 356 369 405 467 500 526 549 618 647 757 818 822 848 928 980 993 995 1059 1134 1178 1239 1337 1344 1374 1400 1414 1419 1421 1623 2136 2862 2906 2930 2975 3013 3024 3048", "structure_Å": "C1 0.00 0.00 2.73; H2 1.05 -0.01 2.38; H3 -0.34 1.04 2.81; H4 -0.01 -0.46 3.73; C5 -0.89 -0.80 1.79; O6 -0.40 -2.08 1.58; C7 -2.33 -0.51 1.93; H8 -2.47 0.48 2.39; C9 -3.49 -1.37 2.11; C10 -4.58 -0.91 3.06; H11 -4.72 0.18 3.04; H12 -5.54 -1.38 2.80; H13 -4.31 -1.22 4.09; O14 -3.35 -2.72 2.05; Si15 -4.82 -4.43 1.71; H16 -5.11 -4.39 3.17; H17 -3.56 -5.69 1.82; Ru(s) -1.11 -0.26 -0.27; Ru(s) -1.11 -2.99 -0.26; Ru(s) 1.12 -1.70 0.04; Ru(s) -3.79 -0.32 0.11; Ru(s) -3.73 -2.97 0.02; Ru(s) -6.02 -4.35 -0.29; Ru(s) -3.70 -5.77 0.10"}}, "run_times": ["a search for a fragment's poses with the learned potential PET-MAD (73 atoms): 942 s on 16 vCPUs (Intel Xeon).", "a search for a step's saddles with the learned potential PET-MAD (73 atoms): 5,198 s on 16 vCPUs (Intel Xeon).", "rev-vdW-DF2 search for a saddle and its ends in our DFT code, with the learned potential PET-MAD choosing the steps, 2 runs (73 atoms): 453 to 638 s each on 16 vCPUs (AMD EPYC, Intel Xeon).", "rev-vdW-DF2 relaxation of a slab in our DFT code (56 atoms): 27 s on 16 vCPUs (AMD EPYC).", "rev-vdW-DF2 single point on a slab in our DFT code, with a search for lower electronic states, 3 runs (56 to 73 atoms): 19 to 560 s each on 16 vCPUs (AMD EPYC, Intel Xeon).", "r²SCAN+rVV10 single point on a slab in our DFT code, with a search for lower electronic states, 2 runs (56 to 73 atoms): 107 to 189 s each on 16 vCPUs (AMD EPYC).", "optB88-vdW single point on a slab in our DFT code, with a search for lower electronic states, 2 runs (56 to 73 atoms): 68 to 170 s each on 16 vCPUs (Intel Xeon).", "RPBE single point on a slab in our DFT code, with a search for lower electronic states, 2 runs (56 to 73 atoms): 29 to 36 s each on 16 vCPUs (AMD EPYC).", "searches for saddles and their ends with a learned potential, and not DFT (73 atoms): 26 s on one shared H100.", "rev-vdW-DF2 force constants of an adsorbate by finite differences in our DFT code, 3 runs (73 atoms): 890 to 1,050 s each on 16 vCPUs (Intel Xeon)."]}